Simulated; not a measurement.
{"formula": "PdAuF6", "space_group": "P2_1/c", "property": "magnetic ground state among collinear orders", "method": {"name": "r²SCAN+rVV10", "program": "dft", "known_error": "On insulators without a U in our tests, it told rightly whether a magnet has a net moment or is an antiferromagnet in 124 of 135, missed measured ordered moments by 0.4 μB on average, and gave an order to 9 of 22 that really have none. Its competing phases and elements may have used any of our builds. Put on one zero, their energies agreed within 0.13 meV per atom in nine of ten, but about one magnetic run in fifty ended in another state."}, "notes": ["The moments are spins alone, and a site's is that within a sphere whose radius is about 0.4 of its atom's shortest bond.", "A label such as F2 counts that element's sites, in the structure's order.", "The values with spin–orbit coupling rest on a further run, with no atom moved and the spins started along c. All the others leave it out.", "Without a U, the gap in r²SCAN+rVV10 of a compound with moments on an open d shell can be several times too narrow.", "With spin–orbit coupling a gap in r²SCAN+rVV10 is usually too narrow, so it needn't be nearer the real one than the gap without."], "caution": "Some of these results are doubtful; see the notes after them.", "structure": {"cell": {"a": 4.947, "b": 5.332, "c": 10.068, "beta": 125.22}, "sites": [["Pd", "2a", 0, 0, 0], ["Au", "2d", 0.5, 0, 0.5], ["F", "4e", 0.063, 0.0683, 0.2025], ["F", "4e", 0.2419, 0.6873, 0.0831], ["F", "4e", 0.4143, 0.1692, 0.0801]], "relaxed_in": "r²SCAN+rVV10", "starting_structure": "a calculated one from the Alexandria database"}, "values": {"magnetic_order": "antiferromagnetic", "kind_of_order_is_decided_in_this_method": true, "net_moment_μB_per_formula_unit": 0.0, "site_moments_μB": {"Pd": [0.1, -0.1], "Au": [0.53, -0.53], "F2": [0.08, -0.08], "F3": [0.08, -0.08]}, "with_spin_orbit": {"sizes_of_spin_moments_μB": {"Au": 0.49}}, "without_it_on_the_same_k_points": {"sizes_of_spin_moments_μB": {"Au": 0.53}}, "list_of_orders": [{"order": "the ground state's order (spins opposed in none of the Au–Au pairs at 4.95 Å, all at 5.31 Å and none at 5.33 Å)", "energy_meV_per_magnetic_atom": -1.3}, {"order": "spins opposed in none of the Au–Au pairs at 4.95 Å, half at 5.31 Å and none at 5.33 Å", "energy_meV_per_magnetic_atom": -0.8}, {"order": "parallel spins", "energy_meV_per_magnetic_atom": 0}, {"order": "spins opposed in all of the Au–Au pairs at 4.95 Å, half at 5.31 Å and all at 5.33 Å", "energy_meV_per_magnetic_atom": 1.0}]}, "ground_state": {"method": "r²SCAN+rVV10", "program": "dft", "energy_above_hull_meV_per_atom": 59}, "notes_on_the_results": {"notes": ["By their coarse meshes of k-points, the list's energies can be several meV off.", "Another structure of this formula, one built by analogy with a form of AgPdF₆, in space group P-1, lies 10 meV per atom below the crystal.", "Spins are parallel out to 4.95 Å, and opposed in all of the Au–Au pairs at 5.31 Å and in none at 5.33 Å. The spins form alternating (001) layers, 4.1 Å apart.", "This is the lowest state found from 15 collinear starts. The list's distances and energies, per Au, are from rougher runs with fewer k-points, on the structure relaxed from parallel spins. With the full k-points, and relaxed only where that promised a gain, this state lies 1.3 meV per Au below parallel spins. Relaxing this order promised next to no gain, so its structure is the one to which the parallel start relaxed. The list leaves out further states, from +3.0 up."]}}